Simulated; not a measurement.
{"material": "Ni₂B on ZnO(10-10)", "family": "contacts to zinc oxide and gallium oxide", "design": {"semiconductor": "ZnO", "face": "(10-10)", "contact": "Ni2B"}, "name": "Ni₂B on ZnO(10-10)", "semiconductor": "ZnO", "semiconductor_face": "(10-10)", "contact": "Ni2B", "contact_structure": "relaxed from COD 1511265", "contact_space_group": "I4/mcm", "spin": "none, so any magnetic order is left out", "terminating_element": null, "segregated_element": null, "method": "Periodic cells of alternating semiconductor and contact, each with two interfaces and its own orientation of the contact, which takes the strain. The learned potential PET-MAD chose each cell's endings and arrangement. Our DFT code then relaxed all but the semiconductor's middle in r²SCAN (PAW, 480 eV). A barrier joins r²SCAN's Fermi level to the bulk's HSE06 band edges through the electrostatic potential in that middle, with spin–orbit coupling in the valence edge. It and the interface energy are means of the cell's two interfaces. The interface energy is against the bulk semiconductor and the strained contact, whose strain energy is the learned potential's, at the chemical potentials given, which are in the middle of any range that is left free, and against the pure element for any added atoms. That with no reservoir has each cell at the potentials that favour it least, of those that the two crystals allow. A relaxation has settled once its forces are under 0.12 eV/Å and the next step promises under 0.03 eV, or once they are under 0.35 eV/Å and two steps have gained under 0.03 eV.", "check_against_measurements": {"summary": "This method failed its comparison with measurements on such contacts. Against published electron barriers of 28 contacts on ZnO and β-Ga₂O₃, it was 0.57 eV off (root mean square), and 0.28 eV too low on average. The difference between two contacts was 0.75 eV off, which is worse than the 0.25 eV of predicting none, as it makes barriers vary with the metal far more than measured ones do. Compounds and interface energies are unchecked. That comparison came before the search was made to favour stoichiometric faces, and a rerun of most of its cases was still worse than predicting none. The calculated gaps of ZnO and β-Ga₂O₃ are only 2.50 and 4.19 eV, against a measured 3.35 (as quoted in Allen's thesis, University of Canterbury, 2008) and 4.88 (as quoted by Mock et al., Physical Review B 96, 245205, 2017), so hole barriers are probably too low. So these values are this method's, and aren't known to be a real contact's.", "properties": {}}, "notes": ["every interface is clean and at 0 K; the search lets the outer 3 to 4 Å of each crystal mix, which for a reactive metal can take up most or all of the contact, as that may be only 11 Å thick", "the search is short and can miss the lowest arrangement, and the barriers have no image lowering or band bending", "the k-mesh is shifted to leave out the zone's centre, so states at a band's very edge aren't sampled; a negative barrier means that the Fermi level lies in the band, and its size is rough", "VASP supplied the band edges' small steps from the k-mesh to the true extrema, and the spin–orbit shift", "in choosing the cells, any more or less O than a stoichiometric face has was priced at whichever end of the semiconductor's range of chemical potentials favours it least"], "caution": "Some of these results are doubtful; see the notes after them.", "electron_barrier_eV": -0.05, "hole_barrier_eV": 2.55, "hse06_band_gap_eV": 2.5, "interface_energy_J_per_m2": 1.41, "interface_energy_with_no_reservoir_J_per_m2": 1.59, "values_are": "means over the cells", "cells_without_a_result": 0, "barrier_standard_error_eV": 0.16, "barrier_standard_error_is": "from the 0.27 eV by which such a contact's cells usually scatter", "chemical_potentials_against_the_elements_eV": {"Zn": -1.64, "O": -1.64, "Ni": -0.22, "B": -0.43}, "cells": [{"contact_face": "(001)", "contact_strains_percent": [6.0, -1.4], "area_angstrom2": 50.8, "formula": "B26Ni48O48Zn48", "electron_barrier_eV": -0.05, "hole_barrier_eV": 2.55, "interface_energy_J_per_m2": 1.14, "k_mesh": [6, 4, 1], "largest_force_eV_per_angstrom": 0.057, "relaxation_settled": true, "thickest_mixed_layer_angstrom": 0.0, "contact_atoms": 74, "contact_atoms_over_3.6_angstrom_from_the_semiconductors": 46, "structure_from_the_learned_potential": {"lattice_angstrom": [[0.0, 5.226, 0.0], [-9.716, 0.0, 0.0], [-3.158, 2.607, 35.773]], "species": ["Ni", "Ni", "Ni", "Ni", "Ni", "Ni", "Ni", "Ni", "B", "B", "B", "B", "Ni", "Ni", "Ni", "Ni", "Ni", "Ni", "Ni", "Ni", "B", "B", "B", "Zn", "Zn", "Zn", "O", "O", "O", "O", "O", "O", "Zn", "Zn", "Zn", "Zn", "Zn", "Zn", "O", "O", "O", "O", "O", "O", "Zn", "Zn", "Zn", "Zn", "O", "Zn", "O", "Zn", "O", "Zn", "O", "Zn", "O", "Zn", "O", "Zn", "O", "Zn", "O", "Zn", "O", "Zn", "O", "Zn", "O", "Zn", "O", "Zn", "O", "Zn", "O", "Zn", "O", "Zn", "O", "Zn", "O", "Zn", "O", "Zn", "O", "Zn", "O", "Zn", "O", "Zn", "O", "Zn", "O", "Zn", "O", "Zn", "Zn", "Zn", "O", "O", "O", "O", "O", "O", "Zn", "Zn", "Zn", "Zn", "Zn", "Zn", "O", "O", "O", "O", "O", "O", "Zn", "Zn", "Zn", "B", "B", "B", "Ni", "Ni", "Ni", "Ni", "Ni", "Ni", "Ni", "Ni", "B", "B", "B", "B", "Ni", "Ni", "Ni", "Ni", "Ni", "Ni", "Ni", "Ni", "B", "B", "B", "B", "Ni", "Ni", "Ni", "Ni", "Ni", "Ni", "Ni", "Ni", "B", "B", "B", "B", "Ni", "Ni", "Ni", "Ni", "Ni", "Ni", "Ni", "Ni", "B", "B", "B", "B"], "cartesian_positions_angstrom": [[-2.486, 4.793, -14.844], [-4.908, 3.891, -14.812], [-4.079, 1.271, -14.814], [-0.031, 3.891, -14.8], [-1.65, 2.141, -14.802], [-6.522, 2.139, -14.764], [-8.954, 1.286, -14.748], [-7.313, 4.763, -14.746], [-3.281, 3.017, -13.781], [-0.856, 0.409, -13.716], [-5.699, 0.412, -13.699], [-8.124, 3.024, -13.582], [-1.69, 3.928, -12.842], [-4.839, 2.095, -12.761], [-8.935, 4.708, -12.733], [-4.121, 4.691, -12.707], [-7.335, 1.353, -12.666], [-2.386, 1.364, -12.644], [-6.497, 3.931, -12.632], [-0.023, 2.112, -12.622], [-8.14, 3.014, -11.639], [-1.488, 2.693, -11.378], [-4.98, 3.396, -11.351], [-4.85, 0.495, -10.639], [-1.656, 0.1, -10.614], [-8.055, 0.17, -10.56], [-8.123, 3.172, -10.244], [-1.599, 3.106, -10.093], [-4.87, 3.312, -10.017], [-0.009, 0.494, -9.446], [-6.465, 0.643, -9.422], [-3.237, 0.595, -9.4], [-6.541, 2.568, -9.2], [-9.656, 2.414, -9.193], [-3.248, 2.51, -9.156], [-0.007, 5.171, -7.53], [-6.468, 5.23, -7.528], [-3.246, 5.213, -7.515], [-9.706, 3.194, -7.447], [-6.495, 3.252, -7.419], [-3.236, 3.24, -7.394], [-8.104, 0.605, -6.589], [-1.612, 0.602, -6.579], [-4.862, 0.629, -6.571], [-4.87, 2.605, -6.485], [-1.61, 2.578, -6.487], [-8.099, 2.58, -6.475], [-4.858, 0.017, -4.672], [-4.86, 3.262, -4.658], [-1.619, 0.01, -4.674], [-1.617, 3.254, -4.665], [-8.097, 0.015, -4.678], [-8.098, 3.259, -4.661], [-6.478, 2.62, -3.74], [-6.478, 0.64, -3.74], [-3.239, 2.62, -3.74], [-3.239, 0.64, -3.74], [0.0, 2.62, -3.74], [0.0, 0.64, -3.74], [-3.239, 0.008, -1.87], [-3.239, 3.253, -1.87], [0.0, 0.008, -1.87], [0.0, 3.253, -1.87], [-6.478, 0.008, -1.87], [-6.478, 3.253, -1.87], [-4.858, 2.62, -0.935], [-4.858, 0.64, -0.935], [-1.619, 2.62, -0.935], [-1.619, 0.64, -0.935], [-8.097, 2.62, -0.935], [-8.097, 0.64, -0.935], [-1.619, 0.008, 0.935], [-1.619, 3.253, 0.935], [-8.097, 0.008, 0.935], [-8.097, 3.253, 0.935], [-4.858, 0.008, 0.935], [-4.858, 3.253, 0.935], [-3.239, 2.62, 1.87], [-3.239, 0.64, 1.87], [0.0, 2.62, 1.87], [0.0, 0.64, 1.87], [-6.478, 2.62, 1.87], [-6.478, 0.64, 1.87], [0.0, 0.008, 3.74], [0.0, 3.253, 3.74], [-6.478, 0.008, 3.74], [-6.478, 3.253, 3.74], [-3.239, 0.008, 3.74], [-3.239, 3.253, 3.74], [-1.619, 2.63, 4.68], [-1.619, 0.648, 4.659], [-8.097, 2.625, 4.675], [-8.099, 0.643, 4.664], [-4.858, 2.632, 4.673], [-4.857, 0.651, 4.657], [-1.617, 5.197, 6.474], [-8.106, 5.195, 6.486], [-4.846, 5.223, 6.484], [-4.855, 3.247, 6.57], [-8.105, 3.22, 6.578], [-1.613, 3.222, 6.589], [-6.48, 0.634, 7.393], [-3.221, 0.646, 7.416], [-0.01, 0.587, 7.445], [-6.471, 2.608, 7.516], [-3.25, 2.624, 7.53], [-9.71, 2.565, 7.53], [-6.462, 5.13, 9.154], [-0.055, 5.035, 9.191], [-3.169, 5.185, 9.194], [-6.48, 3.215, 9.399], [-3.252, 3.262, 9.423], [-9.705, 3.114, 9.445], [-4.838, 0.707, 10.012], [-8.111, 0.5, 10.089], [-1.588, 0.569, 10.24], [-1.66, 2.79, 10.558], [-8.062, 2.718, 10.61], [-4.869, 3.116, 10.638], [-4.717, 0.785, 11.345], [-8.226, 0.088, 11.374], [-1.578, 0.396, 11.634], [-9.688, 4.729, 12.62], [-3.211, 1.315, 12.632], [-7.326, 3.976, 12.636], [-2.371, 3.967, 12.662], [-5.586, 2.083, 12.703], [-0.776, 2.091, 12.728], [-4.873, 4.711, 12.756], [-8.022, 1.318, 12.84], [-1.586, 0.413, 13.589], [-4.011, 3.026, 13.693], [-8.856, 3.024, 13.71], [-6.431, 0.406, 13.772], [-2.398, 2.153, 14.745], [-0.756, 3.898, 14.745], [-3.19, 4.75, 14.76], [-8.06, 4.754, 14.796], [-9.678, 1.28, 14.796], [-4.803, 1.278, 14.806], [-5.631, 3.883, 14.81], [-7.225, 2.182, 14.842], [-6.435, 0.411, 15.806], [-1.58, 0.408, 15.78], [-3.996, 3.024, 15.795], [-8.877, 3.017, 15.803], [-8.062, 1.267, 16.86], [-3.181, 1.285, 16.837], [-4.808, 4.769, 16.852], [-9.69, 4.755, 16.841], [-7.252, 3.893, 16.864], [-2.385, 3.904, 16.842], [-5.616, 2.157, 16.864], [-0.772, 2.147, 16.855], [-8.875, 3.02, 17.885], [-3.994, 3.02, 17.882], [-6.436, 0.408, 17.886], [-1.578, 0.409, 17.885], [-0.766, 3.901, 18.926], [-5.616, 3.889, 18.903], [-7.253, 2.156, 18.904], [-2.38, 2.146, 18.916], [-9.687, 1.283, 18.932], [-4.806, 1.266, 18.907], [-8.06, 4.766, 18.917], [-3.179, 4.753, 18.928], [-1.574, 0.405, 19.986], [-6.434, 0.407, 19.96], [-8.876, 3.02, 19.977], [-3.994, 3.012, 19.969]]}, "structure_relaxed_in_r2scan": {"lattice_angstrom": [[0.0, 5.226, 0.0], [-9.716, 0.0, 0.0], [-3.166, 2.605, 35.717]], "species": ["Ni", "Ni", "Ni", "Ni", "Ni", "Ni", "Ni", "Ni", "B", "B", "B", "B", "Ni", "Ni", "Ni", "Ni", "Ni", "Ni", "Ni", "Ni", "B", "B", "B", "Zn", "Zn", "Zn", "O", "O", "O", "O", "O", "O", "Zn", "Zn", "Zn", "Zn", "Zn", "Zn", "O", "O", "O", "O", "O", "O", "Zn", "Zn", "Zn", "Zn", "O", "Zn", "O", "Zn", "O", "Zn", "O", "Zn", "O", "Zn", "O", "Zn", "O", "Zn", "O", "Zn", "O", "Zn", "O", "Zn", "O", "Zn", "O", "Zn", "O", "Zn", "O", "Zn", "O", "Zn", "O", "Zn", "O", "Zn", "O", "Zn", "O", "Zn", "O", "Zn", "O", "Zn", "O", "Zn", "O", "Zn", "O", "Zn", "Zn", "Zn", "O", "O", "O", "O", "O", "O", "Zn", "Zn", "Zn", "Zn", "Zn", "Zn", "O", "O", "O", "O", "O", "O", "Zn", "Zn", "Zn", "B", "B", "B", "Ni", "Ni", "Ni", "Ni", "Ni", "Ni", "Ni", "Ni", "B", "B", "B", "B", "Ni", "Ni", "Ni", "Ni", "Ni", "Ni", "Ni", "Ni", "B", "B", "B", "B", "Ni", "Ni", "Ni", "Ni", "Ni", "Ni", "Ni", "Ni", "B", "B", "B", "B", "Ni", "Ni", "Ni", "Ni", "Ni", "Ni", "Ni", "Ni", "B", "B", "B", "B"], "cartesian_positions_angstrom": [[-2.491, 4.796, -14.812], [-4.916, 3.909, -14.783], [-4.064, 1.279, -14.778], [-0.044, 3.908, -14.773], [-1.635, 2.14, -14.773], [-6.502, 2.136, -14.737], [-8.942, 1.29, -14.728], [-7.316, 4.773, -14.728], [-3.274, 3.025, -13.763], [-0.847, 0.423, -13.696], [-5.699, 0.418, -13.675], [-8.125, 3.031, -13.647], [-1.683, 3.949, -12.818], [-4.841, 2.108, -12.742], [-8.924, 4.699, -12.716], [-4.121, 4.704, -12.689], [-7.342, 1.377, -12.648], [-2.383, 1.362, -12.633], [-6.508, 3.929, -12.627], [-0.013, 2.139, -12.623], [-8.134, 3.025, -11.631], [-1.469, 2.711, -11.386], [-5.015, 3.413, -11.354], [-4.846, 0.527, -10.664], [-1.664, 0.097, -10.642], [-8.053, 0.182, -10.579], [-8.131, 3.193, -10.222], [-1.598, 3.101, -10.086], [-4.882, 3.328, -10.012], [-0.015, 0.492, -9.451], [-6.462, 0.652, -9.424], [-3.239, 0.603, -9.396], [-6.548, 2.581, -9.217], [-9.657, 2.417, -9.21], [-3.257, 2.524, -9.182], [-0.007, 5.167, -7.552], [-6.466, 5.23, -7.548], [-3.246, 5.212, -7.532], [-9.708, 3.189, -7.446], [-6.496, 3.253, -7.418], [-3.238, 3.238, -7.4], [-8.105, 0.602, -6.59], [-1.611, 0.597, -6.578], [-4.862, 0.626, -6.569], [-4.871, 2.602, -6.495], [-1.613, 2.573, -6.497], [-8.099, 2.577, -6.482], [-4.858, 0.014, -4.682], [-4.86, 3.26, -4.656], [-1.619, 0.007, -4.684], [-1.618, 3.251, -4.663], [-8.097, 0.013, -4.69], [-8.098, 3.257, -4.657], [-6.478, 2.62, -3.74], [-6.478, 0.64, -3.74], [-3.239, 2.62, -3.74], [-3.239, 0.64, -3.74], [0.0, 2.62, -3.74], [0.0, 0.64, -3.74], [-3.239, 0.008, -1.87], [-3.239, 3.253, -1.87], [0.0, 0.008, -1.87], [0.0, 3.253, -1.87], [-6.478, 0.008, -1.87], [-6.478, 3.253, -1.87], [-4.858, 2.62, -0.935], [-4.858, 0.64, -0.935], [-1.619, 2.62, -0.935], [-1.619, 0.64, -0.935], [-8.097, 2.62, -0.935], [-8.097, 0.64, -0.935], [-1.619, 0.008, 0.935], [-1.619, 3.253, 0.935], [-8.097, 0.008, 0.935], [-8.097, 3.253, 0.935], [-4.858, 0.008, 0.935], [-4.858, 3.253, 0.935], [-3.239, 2.62, 1.87], [-3.239, 0.64, 1.87], [0.0, 2.62, 1.87], [0.0, 0.64, 1.87], [-6.478, 2.62, 1.87], [-6.478, 0.64, 1.87], [0.0, 0.008, 3.74], [0.0, 3.253, 3.74], [-6.478, 0.008, 3.74], [-6.478, 3.253, 3.74], [-3.239, 0.008, 3.74], [-3.239, 3.253, 3.74], [-1.619, 2.627, 4.692], [-1.619, 0.645, 4.657], [-8.097, 2.621, 4.686], [-8.099, 0.639, 4.664], [-4.858, 2.628, 4.684], [-4.857, 0.648, 4.658], [-1.618, 5.192, 6.484], [-8.103, 5.189, 6.499], [-4.846, 5.218, 6.498], [-4.855, 3.242, 6.571], [-8.106, 3.213, 6.579], [-1.614, 3.217, 6.591], [-6.48, 0.628, 7.404], [-3.221, 0.643, 7.421], [-0.01, 0.58, 7.447], [-6.472, 2.603, 7.536], [-3.251, 2.621, 7.553], [-9.71, 2.557, 7.554], [-6.46, 5.14, 9.186], [-0.059, 5.034, 9.211], [-3.169, 5.195, 9.22], [-6.48, 3.219, 9.401], [-3.256, 3.266, 9.431], [-9.704, 3.108, 9.452], [-4.833, 0.716, 10.02], [-8.12, 0.492, 10.092], [-1.585, 0.58, 10.226], [-1.664, 2.796, 10.586], [-8.057, 2.714, 10.647], [-4.875, 3.142, 10.671], [-4.7, 0.8, 11.362], [-8.248, 0.1, 11.392], [-1.578, 0.413, 11.635], [-9.701, 4.751, 12.63], [-3.203, 1.312, 12.635], [-7.331, 3.975, 12.639], [-2.37, 3.989, 12.656], [-5.589, 2.09, 12.699], [-0.788, 2.083, 12.723], [-4.87, 4.719, 12.751], [-8.027, 1.334, 12.827], [-1.587, 0.416, 13.66], [-4.012, 3.028, 13.684], [-8.864, 3.033, 13.703], [-6.438, 0.409, 13.773], [-2.396, 2.156, 14.738], [-0.768, 3.899, 14.738], [-3.209, 4.744, 14.749], [-8.076, 4.748, 14.783], [-9.668, 1.293, 14.783], [-4.796, 1.293, 14.793], [-5.647, 3.888, 14.788], [-7.22, 2.179, 14.823], [-6.438, 0.414, 15.79], [-1.584, 0.411, 15.767], [-4.006, 3.025, 15.782], [-8.874, 3.025, 15.791], [-8.072, 1.278, 16.84], [-3.19, 1.289, 16.82], [-4.808, 4.765, 16.828], [-9.689, 4.756, 16.825], [-7.248, 3.908, 16.851], [-2.384, 3.908, 16.826], [-5.63, 2.15, 16.852], [-0.781, 2.147, 16.837], [-8.88, 3.024, 17.868], [-3.996, 3.024, 17.864], [-6.439, 0.412, 17.866], [-1.581, 0.411, 17.866], [-0.777, 3.906, 18.904], [-5.629, 3.906, 18.879], [-7.247, 2.149, 18.879], [-2.379, 2.146, 18.894], [-9.686, 1.287, 18.909], [-4.805, 1.276, 18.89], [-8.069, 4.764, 18.902], [-3.188, 4.755, 18.905], [-1.576, 0.408, 19.964], [-6.439, 0.41, 19.941], [-8.871, 3.022, 19.949], [-4.004, 3.022, 19.94]]}}, {"contact_face": "(101)", "contact_strains_percent": [6.0, -0.1], "area_angstrom2": 33.8, "formula": "B18Ni32O34Zn34", "electron_barrier_eV": -0.04, "hole_barrier_eV": 2.54, "interface_energy_J_per_m2": 1.55, "rough_electron_barriers_at_the_semiconductors_upper_and_lower_faces_from_the_field_in_its_middle_eV": [0.21, -0.29], "k_mesh": [6, 4, 1], "largest_force_eV_per_angstrom": 0.074, "relaxation_settled": true, "thickest_mixed_layer_angstrom": 0.0, "contact_atoms": 50, "contact_atoms_over_3.6_angstrom_from_the_semiconductors": 30, "structure_from_the_learned_potential": {"lattice_angstrom": [[0.0, 5.226, 0.0], [-6.478, 0.0, 0.0], [3.141, 0.753, 37.282]], "species": ["Ni", "Ni", "Ni", "Ni", "B", "B", "Ni", "Ni", "B", "Ni", "Ni", "Ni", "Ni", "B", "B", "Zn", "Zn", "O", "O", "O", "O", "Zn", "Zn", "Zn", "Zn", "O", "O", "O", "O", "Zn", "Zn", "O", "Zn", "Zn", "O", "Zn", "O", "Zn", "O", "Zn", "O", "Zn", "O", "Zn", "O", "Zn", "O", "Zn", "O", "Zn", "O", "Zn", "O", "Zn", "O", "Zn", "O", "Zn", "O", "Zn", "O", "Zn", "O", "Zn", "O", "Zn", "O", "Zn", "Zn", "O", "O", "O", "Zn", "O", "Zn", "Zn", "O", "Zn", "O", "O", "O", "Zn", "Zn", "B", "Ni", "Ni", "Ni", "B", "B", "Ni", "Ni", "Ni", "B", "B", "Ni", "Ni", "Ni", "Ni", "B", "B", "Ni", "Ni", "Ni", "Ni", "B", "B", "Ni", "Ni", "Ni", "Ni", "B", "B", "Ni", "Ni", "Ni", "Ni", "B", "B"], "cartesian_positions_angstrom": [[-6.105, 1.998, -16.88], [-2.871, 4.565, -16.888], [-0.814, 0.146, -15.975], [-4.127, 2.841, -15.859], [-2.786, 1.055, -15.685], [-6.012, 3.717, -15.537], [-4.722, 0.198, -15.291], [-1.498, 2.895, -15.306], [-1.403, 1.099, -14.368], [-5.982, 2.052, -14.254], [-2.716, 4.596, -14.144], [-3.323, 1.784, -13.847], [-0.168, 4.699, -13.769], [-4.823, 0.647, -13.246], [-1.942, 0.479, -12.778], [-4.702, 3.121, -12.372], [-1.701, 3.069, -12.365], [-5.23, 5.156, -12.184], [-1.683, 0.956, -11.608], [-4.835, 3.179, -10.379], [-1.611, 3.307, -10.354], [-4.899, 5.153, -10.155], [-1.632, 5.189, -9.939], [-6.474, 2.6, -9.426], [-3.221, 2.587, -9.41], [-3.326, 0.621, -9.262], [-6.444, 0.64, -9.239], [-6.474, 3.229, -7.537], [-3.233, 3.224, -7.532], [-3.264, 5.198, -7.386], [-6.467, 5.201, -7.372], [-1.63, 0.625, -6.525], [-4.857, 2.61, -6.564], [-1.614, 2.608, -6.563], [-4.862, 0.634, -6.489], [-4.858, -0.008, -4.628], [-4.858, 3.241, -4.695], [-1.62, -0.001, -4.646], [-1.618, 3.243, -4.697], [0.0, 2.62, -3.74], [0.0, 0.64, -3.74], [-3.239, 2.62, -3.74], [-3.239, 0.64, -3.74], [-3.239, 0.008, -1.87], [-3.239, 3.253, -1.87], [0.0, 0.008, -1.87], [0.0, 3.253, -1.87], [-4.858, 2.62, -0.935], [-4.858, 0.64, -0.935], [-1.619, 2.62, -0.935], [-1.619, 0.64, -0.935], [-1.619, 0.008, 0.935], [-1.619, 3.253, 0.935], [-4.858, 0.008, 0.935], [-4.858, 3.253, 0.935], [-3.239, 2.62, 1.87], [-3.239, 0.64, 1.87], [0.0, 2.62, 1.87], [0.0, 0.64, 1.87], [0.0, 0.008, 3.74], [0.0, 3.253, 3.74], [-3.239, 0.008, 3.74], [-3.239, 3.253, 3.74], [-1.622, 2.62, 4.673], [-1.626, 0.637, 4.677], [-4.854, 2.625, 4.657], [-4.856, 0.646, 4.66], [-4.838, 5.225, 6.498], [-1.664, 5.214, 6.527], [-4.816, 3.247, 6.539], [-1.626, 3.233, 6.564], [-0.011, 0.636, 7.382], [-6.444, 2.609, 7.425], [-3.26, 0.616, 7.524], [-3.235, 2.603, 7.521], [-6.378, 5.186, 9.178], [-6.356, 3.246, 9.296], [-3.416, 5.204, 9.376], [-3.18, 3.231, 9.423], [-1.6, 0.496, 10.159], [-4.983, 0.806, 10.211], [-1.452, 2.697, 10.281], [-4.794, 2.765, 10.572], [-1.598, 0.163, 11.505], [-5.897, 0.839, 12.017], [-2.72, 3.697, 12.134], [-0.124, 3.493, 12.412], [-1.429, 1.912, 12.476], [-4.655, 4.419, 12.476], [-3.307, 0.863, 12.562], [-4.601, 2.686, 13.536], [-1.275, 0.101, 13.553], [-0.017, 1.835, 13.791], [-3.285, 4.473, 13.922], [-1.976, 2.728, 14.197], [-5.206, 0.13, 14.188], [-6.447, 3.578, 15.155], [-3.202, 0.974, 15.182], [-1.895, 4.474, 15.431], [-5.154, 1.863, 15.41], [-3.846, 3.562, 15.69], [-0.598, 0.978, 15.688], [-1.848, 2.73, 16.742], [-5.087, 0.115, 16.726], [-0.528, 4.464, 16.987], [-3.764, 1.836, 17.002], [-2.442, 0.107, 17.266], [-5.692, 2.718, 17.247], [-3.705, 3.573, 18.282], [-0.469, 0.982, 18.303], [-2.384, 1.848, 18.585], [-5.642, 4.465, 18.538], [-4.315, 0.961, 18.811], [-1.074, 3.586, 18.821], [-2.312, 0.114, 19.862], [-5.559, 2.735, 19.842], [-1.016, 1.877, 20.163], [-4.281, 4.431, 20.082]]}, "structure_relaxed_in_r2scan": {"lattice_angstrom": [[0.0, 5.226, 0.0], [-6.478, 0.0, 0.0], [3.138, 0.723, 37.264]], "species": ["Ni", "Ni", "Ni", "Ni", "B", "B", "Ni", "Ni", "B", "Ni", "Ni", "Ni", "Ni", "B", "B", "Zn", "Zn", "O", "O", "O", "O", "Zn", "Zn", "Zn", "Zn", "O", "O", "O", "O", "Zn", "Zn", "O", "Zn", "Zn", "O", "Zn", "O", "Zn", "O", "Zn", "O", "Zn", "O", "Zn", "O", "Zn", "O", "Zn", "O", "Zn", "O", "Zn", "O", "Zn", "O", "Zn", "O", "Zn", "O", "Zn", "O", "Zn", "O", "Zn", "O", "Zn", "O", "Zn", "Zn", "O", "O", "O", "Zn", "O", "Zn", "Zn", "O", "Zn", "O", "O", "O", "Zn", "Zn", "B", "Ni", "Ni", "Ni", "B", "B", "Ni", "Ni", "Ni", "B", "B", "Ni", "Ni", "Ni", "Ni", "B", "B", "Ni", "Ni", "Ni", "Ni", "B", "B", "Ni", "Ni", "Ni", "Ni", "B", "B", "Ni", "Ni", "Ni", "Ni", "B", "B"], "cartesian_positions_angstrom": [[-6.1, 2.022, -16.874], [-2.882, 4.6, -16.874], [-0.813, 0.176, -15.967], [-4.105, 2.849, -15.852], [-2.793, 1.104, -15.69], [-6.006, 3.735, -15.551], [-4.752, 0.208, -15.281], [-1.506, 2.925, -15.31], [-1.423, 1.132, -14.373], [-6.003, 2.077, -14.251], [-2.748, 4.612, -14.137], [-3.328, 1.787, -13.83], [-0.208, 4.704, -13.76], [-4.843, 0.641, -13.265], [-1.873, 0.473, -12.798], [-4.77, 3.1, -12.369], [-1.635, 3.079, -12.407], [-5.196, 5.164, -12.176], [-1.693, 0.963, -11.61], [-4.838, 3.18, -10.372], [-1.602, 3.304, -10.364], [-4.887, 5.167, -10.182], [-1.627, 5.187, -9.962], [-6.476, 2.601, -9.429], [-3.211, 2.589, -9.432], [-3.32, 0.624, -9.26], [-6.438, 0.64, -9.24], [-6.475, 3.229, -7.527], [-3.232, 3.223, -7.532], [-3.264, 5.198, -7.4], [-6.464, 5.202, -7.387], [-1.628, 0.624, -6.526], [-4.854, 2.607, -6.571], [-1.616, 2.606, -6.568], [-4.86, 0.632, -6.488], [-4.858, -0.01, -4.632], [-4.858, 3.239, -4.694], [-1.62, -0.002, -4.653], [-1.619, 3.242, -4.694], [0.0, 2.62, -3.74], [0.0, 0.64, -3.74], [-3.239, 2.62, -3.74], [-3.239, 0.64, -3.74], [-3.239, 0.008, -1.87], [-3.239, 3.253, -1.87], [0.0, 0.008, -1.87], [0.0, 3.253, -1.87], [-4.858, 2.62, -0.935], [-4.858, 0.64, -0.935], [-1.619, 2.62, -0.935], [-1.619, 0.64, -0.935], [-1.619, 0.008, 0.935], [-1.619, 3.253, 0.935], [-4.858, 0.008, 0.935], [-4.858, 3.253, 0.935], [-3.239, 2.62, 1.87], [-3.239, 0.64, 1.87], [0.0, 2.62, 1.87], [0.0, 0.64, 1.87], [0.0, 0.008, 3.74], [0.0, 3.253, 3.74], [-3.239, 0.008, 3.74], [-3.239, 3.253, 3.74], [-1.622, 2.62, 4.685], [-1.626, 0.638, 4.668], [-4.854, 2.623, 4.668], [-4.856, 0.645, 4.653], [-4.845, 5.228, 6.506], [-1.673, 5.216, 6.532], [-4.823, 3.251, 6.536], [-1.634, 3.237, 6.563], [-0.02, 0.645, 7.367], [-6.45, 2.615, 7.443], [-3.266, 0.626, 7.513], [-3.245, 2.611, 7.542], [-6.404, 5.213, 9.183], [-6.366, 3.269, 9.293], [-3.424, 5.23, 9.387], [-3.194, 3.25, 9.422], [-1.623, 0.524, 10.144], [-4.997, 0.837, 10.183], [-1.464, 2.737, 10.296], [-4.802, 2.781, 10.592], [-1.563, 0.238, 11.514], [-5.925, 0.882, 12.038], [-2.69, 3.735, 12.156], [-0.105, 3.522, 12.431], [-1.392, 1.918, 12.47], [-4.631, 4.455, 12.476], [-3.278, 0.886, 12.603], [-4.586, 2.705, 13.522], [-1.277, 0.083, 13.599], [-0.02, 1.852, 13.818], [-3.295, 4.476, 13.932], [-1.979, 2.717, 14.198], [-5.22, 0.131, 14.183], [-6.441, 3.563, 15.15], [-3.196, 0.955, 15.182], [-1.887, 4.466, 15.452], [-5.142, 1.855, 15.406], [-3.846, 3.54, 15.686], [-0.586, 0.972, 15.702], [-1.836, 2.728, 16.736], [-5.072, 0.1, 16.724], [-0.52, 4.457, 16.991], [-3.76, 1.826, 16.996], [-2.443, 0.113, 17.277], [-5.69, 2.719, 17.247], [-3.697, 3.57, 18.269], [-0.457, 0.98, 18.29], [-2.381, 1.849, 18.569], [-5.637, 4.465, 18.54], [-4.319, 0.955, 18.81], [-1.076, 3.578, 18.823], [-2.305, 0.117, 19.847], [-5.541, 2.738, 19.823], [-1.006, 1.855, 20.15], [-4.266, 4.436, 20.072]]}}, {"contact_face": "(211)", "contact_strains_percent": [2.2, -5.2], "area_angstrom2": 50.8, "formula": "B31Ni56O51Zn51", "electron_barrier_eV": -0.06, "hole_barrier_eV": 2.56, "interface_energy_J_per_m2": 1.53, "rough_electron_barriers_at_the_semiconductors_upper_and_lower_faces_from_the_field_in_its_middle_eV": [-0.27, 0.15], "k_mesh": [4, 4, 1], "largest_force_eV_per_angstrom": 0.065, "relaxation_settled": true, "thickest_mixed_layer_angstrom": 0.0, "contact_atoms": 87, "contact_atoms_over_3.6_angstrom_from_the_semiconductors": 60, "structure_from_the_learned_potential": {"lattice_angstrom": [[3.239, 5.226, 0.0], [-6.478, 5.226, 0.0], [-3.101, -0.188, 38.963]], "species": ["B", "B", "Ni", "Ni", "Ni", "Ni", "Ni", "Ni", "Ni", "Ni", "B", "B", "B", "B", "Ni", "Ni", "Ni", "Ni", "Ni", "Ni", "B", "Ni", "Ni", "B", "B", "Zn", "Zn", "Zn", "O", "O", "O", "O", "O", "O", "Zn", "Zn", "Zn", "Zn", "Zn", "O", "Zn", "O", "O", "O", "O", "O", "Zn", "Zn", "Zn", "Zn", "O", "Zn", "O", "Zn", "O", "Zn", "O", "Zn", "O", "Zn", "O", "Zn", "O", "Zn", "O", "Zn", "O", "Zn", "O", "Zn", "O", "Zn", "O", "Zn", "O", "Zn", "O", "Zn", "O", "Zn", "O", "Zn", "O", "Zn", "O", "Zn", "O", "Zn", "O", "Zn", "O", "Zn", "O", "Zn", "O", "Zn", "O", "Zn", "Zn", "Zn", "O", "O", "O", "Zn", "Zn", "Zn", "O", "O", "O", "O", "O", "O", "Zn", "Zn", "Zn", "Zn", "Zn", "Zn", "O", "O", "O", "O", "O", "O", "Zn", "Zn", "Zn", "B", "B", "B", "Ni", "Ni", "Ni", "Ni", "Ni", "Ni", "B", "Ni", "Ni", "B", "B", "B", "B", "Ni", "Ni", "Ni", "Ni", "Ni", "Ni", "Ni", "Ni", "B", "B", "B", "B", "Ni", "Ni", "Ni", "Ni", "Ni", "Ni", "Ni", "Ni", "B", "B", "B", "B", "Ni", "Ni", "Ni", "Ni", "Ni", "Ni", "Ni", "Ni", "B", "B", "B", "B", "Ni", "Ni", "Ni", "Ni", "Ni", "Ni", "Ni", "Ni", "B", "B"], "cartesian_positions_angstrom": [[1.478, 4.179, -15.137], [-1.821, 6.756, -15.087], [-2.015, 3.348, -14.936], [-5.274, 5.938, -14.917], [-0.347, 5.245, -14.668], [-3.621, 7.829, -14.598], [-1.443, 8.703, -14.586], [1.864, 6.088, -14.594], [0.254, 2.771, -14.435], [-3.058, 5.36, -14.273], [-0.04, 7.198, -14.128], [-3.194, 9.742, -14.008], [-1.317, 2.36, -13.113], [-4.752, 4.95, -13.08], [-1.649, 6.695, -13.001], [1.554, 4.202, -12.926], [-3.258, 3.473, -12.667], [-0.93, 4.261, -12.625], [-4.331, 6.843, -12.571], [-0.073, 0.748, -12.492], [0.398, 2.677, -12.466], [0.599, 6.349, -12.344], [-2.644, 8.688, -12.186], [-1.796, 2.861, -11.43], [-4.574, 8.3, -11.321], [-1.581, 5.511, -10.648], [-4.837, 5.33, -10.526], [1.67, 5.402, -10.371], [-1.728, 8.556, -10.325], [-1.638, 3.05, -10.106], [1.66, 3.286, -9.998], [-3.176, 5.814, -9.462], [-0.028, 5.836, -9.385], [0.056, 0.604, -9.332], [-0.21, 7.812, -9.335], [-3.093, 7.756, -9.2], [0.018, 2.523, -9.145], [-3.228, 5.206, -7.552], [-0.006, 5.238, -7.498], [-3.266, 3.222, -7.5], [-3.228, 10.415, -7.455], [-3.232, 8.442, -7.406], [-0.002, 3.261, -7.39], [-4.831, 5.838, -6.57], [-1.634, 5.84, -6.567], [1.62, 5.854, -6.563], [-1.655, 2.61, -6.521], [-4.856, 7.814, -6.483], [-1.604, 7.816, -6.483], [-1.622, 5.232, -4.672], [-1.624, 3.251, -4.674], [-4.854, 5.239, -4.672], [-1.617, 8.484, -4.659], [1.618, 5.241, -4.671], [1.62, 3.26, -4.655], [-3.239, 2.62, -3.74], [0.0, 5.866, -3.74], [-3.239, 7.846, -3.74], [-3.239, 5.866, -3.74], [0.0, 2.62, -3.74], [0.0, 0.64, -3.74], [0.0, 5.233, -1.87], [0.0, 3.253, -1.87], [-3.239, 5.233, -1.87], [-3.239, 3.253, -1.87], [0.0, 0.008, -1.87], [-3.239, 8.479, -1.87], [-1.619, 2.62, -0.935], [1.619, 5.866, -0.935], [-1.619, 7.846, -0.935], [-1.619, 5.866, -0.935], [1.619, 2.62, -0.935], [-4.858, 5.866, -0.935], [1.619, 5.233, 0.935], [1.619, 3.253, 0.935], [-1.619, 5.233, 0.935], [-1.619, 3.253, 0.935], [-4.858, 5.233, 0.935], [-1.619, 8.479, 0.935], [0.0, 2.62, 1.87], [0.0, 0.64, 1.87], [-3.239, 2.62, 1.87], [0.0, 5.866, 1.87], [-3.239, 7.846, 1.87], [-3.239, 5.866, 1.87], [0.0, 0.008, 3.74], [-3.239, 8.479, 3.74], [0.0, 5.233, 3.74], [0.0, 3.253, 3.74], [-3.239, 5.233, 3.74], [-3.239, 3.253, 3.74], [1.621, 2.613, 4.642], [-4.86, 5.858, 4.693], [-1.62, 2.609, 4.639], [1.619, 5.855, 4.698], [-1.619, 7.84, 4.642], [-1.62, 5.86, 4.689], [-1.624, 5.221, 6.545], [-4.864, 5.226, 6.554], [1.612, 5.223, 6.561], [-1.609, 8.474, 6.516], [1.631, 3.243, 6.518], [-1.614, 3.242, 6.514], [0.008, 2.586, 7.387], [-3.224, 7.83, 7.403], [0.007, 7.822, 7.402], [-3.241, 5.851, 7.515], [-0.014, 5.845, 7.523], [-0.004, 0.608, 7.536], [0.038, 3.237, 9.253], [-3.214, 3.252, 9.273], [-3.202, 8.446, 9.29], [-3.23, 5.218, 9.367], [-0.044, 5.206, 9.384], [-3.266, 10.415, 9.402], [-4.848, 7.754, 10.094], [-1.596, 2.601, 10.117], [-1.586, 7.813, 10.15], [1.584, 5.879, 10.325], [-4.868, 5.801, 10.381], [-1.65, 5.869, 10.397], [1.868, 3.483, 11.809], [-1.23, 3.448, 11.845], [-1.174, 8.451, 11.991], [1.358, 5.432, 12.2], [-4.554, 5.304, 12.256], [-1.76, 5.576, 12.357], [-4.48, 8.141, 12.97], [-1.288, 3.089, 13.103], [-0.85, 7.922, 13.186], [-3.706, 6.688, 13.938], [0.821, 6.933, 13.962], [-0.181, 4.517, 14.16], [-2.175, 8.945, 14.285], [0.096, 1.76, 14.298], [-2.972, 4.302, 14.329], [1.923, 5.435, 14.51], [-1.444, 6.522, 14.614], [1.922, 3.538, 14.814], [-1.396, 3.095, 14.941], [-4.76, 5.422, 14.979], [-3.018, 5.906, 15.849], [0.219, 3.322, 15.885], [-3.238, 10.339, 16.045], [0.026, 7.757, 16.125], [0.722, 5.309, 16.27], [-4.848, 6.945, 16.365], [-2.642, 7.873, 16.37], [-1.568, 4.483, 16.384], [-0.965, 1.942, 16.702], [-4.24, 4.515, 16.744], [-1.196, 6.382, 16.829], [2.081, 3.668, 16.959], [0.57, 6.751, 17.844], [-2.693, 9.353, 17.901], [-2.88, 5.941, 18.037], [0.372, 3.343, 18.044], [-1.253, 7.826, 18.353], [1.972, 5.218, 18.347], [-2.291, 3.474, 18.385], [-5.548, 6.076, 18.415], [-0.646, 5.36, 18.671], [-3.891, 7.938, 18.733], [-4.109, 4.539, 18.871], [-0.862, 1.927, 18.855], [-2.328, 4.959, 19.863], [0.898, 2.34, 19.889], [-2.549, 9.367, 20.051], [0.696, 6.753, 20.022], [-4.142, 6.016, 20.351], [-0.906, 3.41, 20.333], [-1.957, 6.897, 20.38], [1.286, 4.281, 20.387], [-3.552, 3.548, 20.676], [-0.323, 0.935, 20.701], [-3.766, 7.957, 20.874], [-0.525, 5.346, 20.838], [-1.997, 8.381, 21.874], [1.241, 5.767, 21.871], [1.023, 2.337, 22.039], [-2.205, 4.959, 22.014], [2.656, 4.218, 22.35], [-0.562, 6.834, 22.321], [-4.876, 5.104, 22.377], [-1.598, 2.472, 22.368], [-3.223, 6.979, 22.685], [0.023, 4.358, 22.675], [-0.198, 0.926, 22.88], [-3.48, 3.572, 22.78]]}, "structure_relaxed_in_r2scan": {"lattice_angstrom": [[3.239, 5.226, 0.0], [-6.478, 5.226, 0.0], [-3.141, -0.189, 38.934]], "species": ["B", "B", "Ni", "Ni", "Ni", "Ni", "Ni", "Ni", "Ni", "Ni", "B", "B", "B", "B", "Ni", "Ni", "Ni", "Ni", "Ni", "Ni", "B", "Ni", "Ni", "B", "B", "Zn", "Zn", "Zn", "O", "O", "O", "O", "O", "O", "Zn", "Zn", "Zn", "Zn", "Zn", "O", "Zn", "O", "O", "O", "O", "O", "Zn", "Zn", "Zn", "Zn", "O", "Zn", "O", "Zn", "O", "Zn", "O", "Zn", "O", "Zn", "O", "Zn", "O", "Zn", "O", "Zn", "O", "Zn", "O", "Zn", "O", "Zn", "O", "Zn", "O", "Zn", "O", "Zn", "O", "Zn", "O", "Zn", "O", "Zn", "O", "Zn", "O", "Zn", "O", "Zn", "O", "Zn", "O", "Zn", "O", "Zn", "O", "Zn", "Zn", "Zn", "O", "O", "O", "Zn", "Zn", "Zn", "O", "O", "O", "O", "O", "O", "Zn", "Zn", "Zn", "Zn", "Zn", "Zn", "O", "O", "O", "O", "O", "O", "Zn", "Zn", "Zn", "B", "B", "B", "Ni", "Ni", "Ni", "Ni", "Ni", "Ni", "B", "Ni", "Ni", "B", "B", "B", "B", "Ni", "Ni", "Ni", "Ni", "Ni", "Ni", "Ni", "Ni", "B", "B", "B", "B", "Ni", "Ni", "Ni", "Ni", "Ni", "Ni", "Ni", "Ni", "B", "B", "B", "B", "Ni", "Ni", "Ni", "Ni", "Ni", "Ni", "Ni", "Ni", "B", "B", "B", "B", "Ni", "Ni", "Ni", "Ni", "Ni", "Ni", "Ni", "Ni", "B", "B"], "cartesian_positions_angstrom": [[1.503, 4.187, -15.12], [-1.806, 6.767, -15.106], [-2.006, 3.371, -14.942], [-5.258, 5.954, -14.933], [-0.329, 5.24, -14.666], [-3.604, 7.827, -14.579], [-1.435, 8.719, -14.591], [1.86, 6.119, -14.58], [0.258, 2.779, -14.411], [-3.062, 5.376, -14.252], [-0.041, 7.211, -14.151], [-3.21, 9.763, -14.025], [-1.289, 2.376, -13.103], [-4.764, 4.971, -13.106], [-1.646, 6.714, -13.026], [1.527, 4.239, -12.924], [-3.274, 3.479, -12.674], [-0.966, 4.298, -12.614], [-4.327, 6.839, -12.548], [-0.067, 0.764, -12.502], [0.412, 2.699, -12.437], [0.604, 6.38, -12.356], [-2.666, 8.732, -12.224], [-1.821, 2.897, -11.435], [-4.616, 8.33, -11.334], [-1.568, 5.591, -10.667], [-4.845, 5.325, -10.542], [1.672, 5.42, -10.404], [-1.73, 8.576, -10.265], [-1.645, 3.063, -10.102], [1.665, 3.311, -9.991], [-3.176, 5.823, -9.47], [-0.015, 5.854, -9.38], [0.049, 0.624, -9.332], [-0.2, 7.834, -9.327], [-3.116, 7.767, -9.2], [0.018, 2.544, -9.167], [-3.225, 5.214, -7.575], [-0.004, 5.244, -7.517], [-3.261, 3.236, -7.474], [-3.228, 10.419, -7.482], [-3.238, 8.449, -7.387], [-0.004, 3.265, -7.39], [-4.831, 5.84, -6.57], [-1.632, 5.845, -6.565], [1.622, 5.855, -6.559], [-1.65, 2.608, -6.526], [-4.863, 7.814, -6.488], [-1.604, 7.821, -6.488], [-1.621, 5.231, -4.686], [-1.624, 3.251, -4.665], [-4.854, 5.238, -4.687], [-1.617, 8.485, -4.648], [1.618, 5.239, -4.683], [1.619, 3.259, -4.646], [-3.239, 2.62, -3.74], [0.0, 5.866, -3.74], [-3.239, 7.846, -3.74], [-3.239, 5.866, -3.74], [0.0, 2.62, -3.74], [0.0, 0.64, -3.74], [0.0, 5.233, -1.87], [0.0, 3.253, -1.87], [-3.239, 5.233, -1.87], [-3.239, 3.253, -1.87], [0.0, 0.008, -1.87], [-3.239, 8.479, -1.87], [-1.619, 2.62, -0.935], [1.619, 5.866, -0.935], [-1.619, 7.846, -0.935], [-1.619, 5.866, -0.935], [1.619, 2.62, -0.935], [-4.858, 5.866, -0.935], [1.619, 5.233, 0.935], [1.619, 3.253, 0.935], [-1.619, 5.233, 0.935], [-1.619, 3.253, 0.935], [-4.858, 5.233, 0.935], [-1.619, 8.479, 0.935], [0.0, 2.62, 1.87], [0.0, 0.64, 1.87], [-3.239, 2.62, 1.87], [0.0, 5.866, 1.87], [-3.239, 7.846, 1.87], [-3.239, 5.866, 1.87], [0.0, 0.008, 3.74], [-3.239, 8.479, 3.74], [0.0, 5.233, 3.74], [0.0, 3.253, 3.74], [-3.239, 5.233, 3.74], [-3.239, 3.253, 3.74], [1.62, 2.612, 4.652], [-4.859, 5.857, 4.691], [-1.619, 2.608, 4.65], [1.618, 5.853, 4.695], [-1.619, 7.837, 4.652], [-1.62, 5.857, 4.688], [-1.624, 5.217, 6.556], [-4.862, 5.222, 6.562], [1.612, 5.22, 6.57], [-1.608, 8.47, 6.517], [1.63, 3.241, 6.519], [-1.612, 3.238, 6.517], [0.008, 2.589, 7.416], [-3.224, 7.827, 7.421], [0.009, 7.821, 7.426], [-3.241, 5.847, 7.516], [-0.014, 5.843, 7.521], [-0.002, 0.609, 7.528], [0.044, 3.244, 9.265], [-3.21, 3.258, 9.276], [-3.205, 8.446, 9.288], [-3.238, 5.224, 9.395], [-0.043, 5.213, 9.408], [-3.266, 10.416, 9.413], [-4.848, 7.755, 10.141], [-1.598, 2.623, 10.168], [-1.591, 7.823, 10.18], [1.588, 5.896, 10.316], [-4.877, 5.803, 10.391], [-1.65, 5.875, 10.398], [1.946, 3.522, 11.81], [-1.189, 3.503, 11.852], [-1.152, 8.458, 11.981], [1.416, 5.439, 12.211], [-4.591, 5.292, 12.302], [-1.768, 5.583, 12.381], [-4.387, 8.172, 12.976], [-1.247, 3.073, 13.106], [-0.84, 7.966, 13.209], [-3.683, 6.692, 13.947], [0.831, 6.928, 13.923], [-0.169, 4.496, 14.147], [-2.147, 8.942, 14.311], [0.104, 1.768, 14.26], [-2.935, 4.274, 14.296], [1.955, 5.454, 14.541], [-1.412, 6.491, 14.641], [1.942, 3.544, 14.816], [-1.383, 3.068, 14.949], [-4.748, 5.424, 14.968], [-2.999, 5.906, 15.832], [0.243, 3.316, 15.876], [-3.22, 10.352, 16.051], [0.044, 7.748, 16.108], [0.72, 5.318, 16.25], [-4.848, 6.936, 16.341], [-2.646, 7.873, 16.367], [-1.561, 4.478, 16.374], [-0.96, 1.949, 16.704], [-4.222, 4.507, 16.738], [-1.186, 6.377, 16.836], [2.073, 3.683, 16.94], [0.569, 6.757, 17.836], [-2.684, 9.353, 17.877], [-2.88, 5.949, 18.021], [0.366, 3.356, 18.03], [-1.259, 7.82, 18.338], [1.964, 5.229, 18.322], [-2.306, 3.486, 18.378], [-5.555, 6.084, 18.397], [-0.65, 5.36, 18.662], [-3.9, 7.946, 18.705], [-4.123, 4.544, 18.853], [-0.873, 1.939, 18.851], [-2.326, 4.962, 19.846], [0.898, 2.34, 19.865], [-2.565, 9.376, 20.025], [0.684, 6.763, 20.011], [-4.147, 6.021, 20.325], [-0.915, 3.421, 20.318], [-1.971, 6.905, 20.37], [1.275, 4.285, 20.361], [-3.57, 3.561, 20.668], [-0.332, 0.944, 20.686], [-3.792, 7.969, 20.849], [-0.539, 5.361, 20.831], [-2.011, 8.392, 21.845], [1.225, 5.77, 21.835], [1.005, 2.355, 22.016], [-2.216, 4.967, 21.999], [2.645, 4.224, 22.318], [-0.582, 6.846, 22.302], [-4.899, 5.121, 22.358], [-1.627, 2.486, 22.361], [-3.242, 6.986, 22.656], [0.004, 4.364, 22.668], [-0.224, 0.948, 22.857], [-3.494, 3.585, 22.766]]}}], "notes_on_the_results": {"notes": ["at electron barriers under 0.37 eV the Fermi level is inside r²SCAN's own conduction band, whose electrons may hold the barrier up", "the search could add or remove atoms at the chemical potentials given, as if from a reservoir, and the interface energy includes what that gained; had the two crystals been their only source, with pure elements left over, the same cells would give 1.59 J/m², or less if those elements reacted in turn"]}, "run_times": ["structure search with the learned potential PET-MAD, 4 runs (118 to 239 atoms): 777 to 1,121 s each on 16 vCPUs (AMD EPYC).", "r²SCAN relaxation in our DFT code, 3 runs (118 to 189 atoms): 191 to 488 s each on 16 vCPUs (AMD EPYC, Intel Xeon).", "r²SCAN single point in our DFT code (170 atoms): 1,097 s on 16 vCPUs (AMD EPYC).", "r²SCAN single point in our DFT code, 2 runs (118 to 189 atoms): 162 to 695 s each on 16 vCPUs (AMD EPYC, Intel Xeon)."]}